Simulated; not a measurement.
{"formula": "NaLiPaS3", "space_group": "P2_1/m", "property": "magnetic ground state among collinear orders", "method": {"name": "r²SCAN", "program": "dft", "known_error": "On compounds of Ce, Yb and the actinides in our tests, it told rightly whether a magnet has a net moment or is an antiferromagnet in 29 of 41, and gave moments to 30 of 43 that have no magnetic order. Its competing phases and elements may have used any of our builds. Put on one zero, their energies agreed within 0.13 meV per atom in nine of ten, but about one magnetic run in fifty ended in another state."}, "notes": ["The moments are spins alone, and a site's is that within a sphere whose radius is about 0.4 of its atom's shortest bond.", "The values with spin–orbit coupling rest on a further run, with no atom moved and the spins started along c. All the others leave it out.", "Few compounds of Pa have been made, so a missing competing phase is likelier than usual.", "A partly filled 5f shell has several states in r²SCAN, and a calculation can end in one that is up to 0.1 eV per atom above the lowest, with another gap and another ranking of the magnetic orders.", "The moments on protactinium are the spins alone, without the orbital moment, which opposes the spin and is usually as large or larger. The real moments on protactinium, and their order, may be quite different, or they may vanish.", "The fillings of the 5f orbitals in these states weren't compared, so some of the difference between them may not be a coupling of the spins.", "r²SCAN puts the filled 5f levels of protactinium too high and the empty ones too low, so the real gap may be much wider than r²SCAN's.", "With spin–orbit coupling a gap in r²SCAN is usually too narrow, so it needn't be nearer the real one than the gap without."], "caution": "Some of these results are doubtful; see the notes after them.", "structure": {"cell": {"a": 6.94, "b": 4.089, "c": 9.585, "beta": 93.3}, "sites": [["Na", "2e", 0.0937, 0.25, 0.1812], ["Li", "2e", 0.8066, 0.25, 0.4704], ["Pa", "2e", 0.3998, 0.25, 0.8136], ["S", "2e", 0.0739, 0.25, 0.6616], ["S", "2e", 0.457, 0.25, 0.3312], ["S", "2e", 0.7269, 0.25, 0.008]], "relaxed_in": "r²SCAN", "starting_structure": "a calculated one from the Alexandria database"}, "values": {"magnetic_order": "antiferromagnetic", "kind_of_order_is_decided_in_this_method": true, "net_moment_μB_per_formula_unit": 0.0, "site_moments_μB": {"Pa": [0.89, -0.89]}, "with_spin_orbit": {"sizes_of_spin_moments_μB": {"Pa": 0.8}}, "without_it_on_the_same_k_points": {"sizes_of_spin_moments_μB": {"Pa": 0.89}}, "list_of_orders": [{"order": "the ground state's order (spins opposed in all of the Pa–Pa pairs at 4.09 Å, half at 4.28 Å, half at 6.57 Å and none at 6.94 Å)", "energy_meV_per_magnetic_atom": -105}, {"order": "spins opposed in all of the Pa–Pa pairs at 4.09 Å, half at 4.28 Å, half at 6.57 Å and all at 6.94 Å", "energy_meV_per_magnetic_atom": -105}, {"order": "spins opposed in none of the Pa–Pa pairs at 4.09 Å, all at 4.28 Å, all at 6.57 Å and none at 6.94 Å", "energy_meV_per_magnetic_atom": -105}, {"order": "spins opposed in none of the Pa–Pa pairs at 4.09 Å, all at 4.28 Å, none at 6.57 Å and all at 6.94 Å", "energy_meV_per_magnetic_atom": -105}, {"order": "parallel spins", "energy_meV_per_magnetic_atom": 0}]}, "ground_state": {"method": "r²SCAN", "program": "dft", "energy_above_hull_meV_per_atom": 30}, "notes_on_the_results": {"notes": ["By their coarse meshes of k-points, the list's energies can be several meV off.", "The crystal's relaxation moved far from the starting structure.", "Spins are opposed in all of the Pa–Pa pairs at 4.09 Å and in half at 4.28 Å. The spins form alternating (210) layers, 2.6 Å apart.", "This is the lowest state found from 23 collinear starts. The list's distances and energies, per Pa, are from rougher runs with fewer k-points, on one structure close to the final one. With the two compared states relaxed and with the full k-points, this state lies 60 meV per Pa below parallel spins. The list leaves out further states, from +2.4 up. In the list, the state at 0 is a metal."]}}